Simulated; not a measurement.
{"formula": "YZn3N3", "space_group": "P6_3/mmc", "property": "point defect", "of": {"defect": "C on N's site", "site": ["N", "4f", "1/3", "2/3", 0.0802]}, "method": {"name": "r²SCAN supercell at one k-point, searched from several starting structures in PBEsol, corrected for its size, and set against HSE06's band edges", "program": "VASP 6.6.1, with our DFT code for the band edges and the permittivity, and pydefect 0.10.1 for the correction", "known_error": "Twenty-four acceptors' levels were 0.26 eV from measured ones on average, and mostly too deep; formation energies were 0.5 eV off for Schottky and Frenkel pairs, nearly all in halides, and a like calculation of neutral oxygen vacancies was 0.8 eV off."}, "notes": ["Charges from +1 to −1 were calculated, in a supercell of 126 atoms whose images lie 10.2 Å apart. There, at one mean-value k-point, away from Γ, VASP relaxed eleven defect structures with PBEsol, and then, with r²SCAN, the best at each charge that the defect held. A relaxation stops, often at its first step in the second functional, once it is predicted to gain under 4 meV more in the first or 8 meV in the second, and that gain is counted. One that runs out of steps may have up to 50 meV left. The size correction (after Kumagai and Oba) uses a static permittivity of 21 to 22 by axis. Of two sites it is on the one that is lowest at a charge of −1, by 0.01 eV in PBEsol. Its other charges were started only there, and on another site its levels may differ.", "Only the nearest neighbours are listed, so longer bonds may be left out."], "caution": "Some of these results are doubtful; see the notes after them.", "structure": {"cell": {"a": 3.4, "c": 17.219}, "sites": [["Y", "2a", 0, 0, 0], ["Zn", "2c", "1/3", "2/3", 0.25], ["Zn", "4f", "1/3", "2/3", 0.6329], ["N", "2d", "1/3", "2/3", 0.75], ["N", "4f", "1/3", "2/3", 0.0802]], "relaxed_in": "r²SCAN", "starting_structure": "a guess, made by putting other elements into a structure that a learned potential had relaxed, and scaling its cell"}, "values": {"host_band_gap_eV": 1.84, "stable_charges": [0, -1], "transition_levels": [{"charges": "0/-1", "above_valence_band_eV": 0.03, "below_conduction_band_eV": 1.82, "kind": "shallow acceptor"}], "formation_energy_with_fermi_level_at_valence_band_top_eV": {"0": 3.9, "-1": 3.92}, "formation_energy_with_fermi_level_in_mid_gap_eV": 3.0, "growth_for_these_energies": {"chemical_potentials_from_elements_at_0_K_eV": {"C": -0.52, "N": -0.22}, "in_equilibrium_with": ["elemental Zn", "solid Y₂Zn₃N₄ from our own calculations", "solid Y₂(CN₂)₃ (structure by analogy)"]}}, "ground_state": {"method": "r²SCAN", "program": "our DFT code", "energy_above_hull_meV_per_atom": 0, "magnetic_order": "none"}, "notes_on_the_results": {"notes": ["Aligned by the mean electrostatic potential, HSE06's valence-band top lies 0.68 eV below r²SCAN's, and its conduction-band bottom 0.18 eV above r²SCAN's, whose gap is 0.98 eV with the supercell's settings. Unless it is said below, a deep level stays put while those edges move, so its depth changes by that edge's shift.", "The level (0/−1) is shallow: no deeper state of its hole was found by a search that began in PBEsol, and a hydrogen-like model with a calculated band mass of 0.84 free-electron masses binds it by roughly 0.026 eV.", "At a charge of −1, it has 3 Zn at 2.09 Å and 3 Y at 2.42 Å, where N had 3 Zn at 2.16 Å and 3 Y at 2.40 Å.", "By these energies the crystal can't form from N₂ at 1000 K and 1 bar (−1.03 eV for N), so the growth that needs the least of that gas is taken, whether or not it is the best.", "The remaining notes are on the crystal's structure and ground state.", "At its size, the gap in r²SCAN is typically 20 to 40% too narrow, by our tests, and can be under half the real one."]}, "run_times": {"this_property": ["Our DFT code, r²SCAN single point (14 atoms, 98 k-points): 8 s on 4 vCPUs (AMD EPYC).", "Our DFT code, HSE06 single point (14 atoms, 128 k-points): 29 s on 16 vCPUs (AMD EPYC).", "Our DFT code, r²SCAN single point with band energies (14 atoms, 162 k-points, bands at 4 k-points): 10 s on 4 vCPUs (AMD EPYC).", "Our DFT code, r²SCAN DFPT Γ-point phonons, permittivity and Born charges with their ground state (14 atoms, 162 k-points, 507-point k-mesh for the density and further k-points of its own for the field's response): 88 s on 16 vCPUs (AMD EPYC).", "pydefect, finite-size charge corrections, 12 runs: 2 to 3 s each on 4 vCPUs, summing to 31 s.", "Its runs, timed or not, include those on the perfect crystal, and any on an element, but not those behind its hull of competing phases."]}}